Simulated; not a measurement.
{"material": "amorphous Ca₀.₇Ti₀.₃O₁.₃ on GaN", "family": "amorphous insulators on GaN and silicon carbide", "design": {"channel": "GaN", "host": "Ca", "guest": "Ti", "share": 0.3, "nitrogen": 0}, "what": "one periodic stack of amorphous Ca₀.₇Ti₀.₃O₁.₃ and GaN(0001), with two interfaces", "formula": "Ca35Ga120Ti15H18N120O74", "method": "Quenched from the melt with the learned potential PET-MAD, and partly relaxed in r²SCAN with the channel's inner planes held. The barriers use this stack's line-up, HSE06 edges for the channel, and dielectric-dependent PBE0 edges for the vibrating glass. The channel is two mirrored halves, whose backs are capped with hydrogen and face each other across a gap.", "check_against_measurements": {"summary": "Barriers for holes were compared with 18 photoemission values from three groups, mostly of simple oxides on GaN. A change of insulator within one group's values was 0.63 eV off, against 1.03 eV for predicting no change, but among the metal oxides alone it was hardly better than predicting no change. Barriers for electrons failed the same check (1.6 eV off, no better than no change), and oxynitrides, the interface's own dipole and the other properties are unchecked.", "properties": {"barrier for holes": {"bar": "missed, with an error in a change of 0.63 eV, where 0.5 was allowed and predicting no change gives 1.03", "least_change_taken_as_resolved": "0.65 eV"}}, "failed": {"barrier for electrons": "an error in a change of 1.63 eV, against a bar of 0.50 and 1.60 for predicting no change"}}, "known_limit": "Against 12 measured cases on GaN and SiC, ten of this method's conduction edges were within about 0.8 eV, as often high as low. MgO's was about 3 eV too low, and that of an oxide of Al and Ti 1.5 eV too high. So a change in the barrier for electrons between insulators was no better than predicting none.", "caveats": ["By our own rule, a cell is partly crystallised if its cations' strongest Bragg peak is over half a perfect crystal's. Glassy ones have 0.15 to 0.4 of it, and some lie between.", "The hybrid's gaps of these glasses can miss those of real films by about 2 eV either way. Silica's is 9.9 eV against a measured 8.9 (Afanas'ev and Stesmans, 2000), and MgO's barriers on GaN are 2.3 eV for holes and 0.1 for electrons, against a measured 1.2 and 2.8 (Supardan and colleagues, 2019)."], "quench_ps": 14.1, "partly_crystallised": false, "strongest_bragg_peak_of_the_cations": 0.305, "barriers_ev": {"electrons": 0.961, "holes": 1.648}, "r2scan_gap_at_one_k_point_ev": 2.205, "largest_force_left_ev_angstrom": 0.124, "structure_from_learned_potential": {"lattice_angstrom": [[9.567, 5.524, 0.0], [-9.567, 5.524, 0.0], [0.0, 0.0, 49.992]], "sites_fractional": [["Ga", 0.0004, 0.5001, 0.5623], ["Ga", 0.17, 0.8332, 0.5643], ["Ga", 0.0003, 0.9963, 0.5599], ["Ga", 0.1664, 0.3337, 0.5601], ["Ga", 0.333, 0.6691, 0.5649], ["Ga", 0.3297, 0.1641, 0.5633], ["Ga", 0.5015, 0.5019, 0.5604], ["Ga", 0.6669, 0.834, 0.5589], ["Ga", 0.498, 0.9971, 0.5636], ["Ga", 0.6635, 0.3348, 0.5629], ["Ga", 0.834, 0.6652, 0.5605], ["Ga", 0.8313, 0.166, 0.56], ["N", 0.1674, 0.6671, 0.5494], ["N", 0.3333, 0.9998, 0.5495], ["N", 0.1661, 0.1663, 0.5481], ["N", 0.3331, 0.5026, 0.5495], ["N", 0.4981, 0.8319, 0.5489], ["N", 0.4959, 0.3322, 0.5489], ["N", 0.6682, 0.6666, 0.5474], ["N", 0.8346, 0.0006, 0.5476], ["N", 0.6639, 0.1656, 0.5493], ["N", 0.8324, 0.4983, 0.5486], ["N", 0.0027, 0.8313, 0.5489], ["N", 0.9992, 0.333, 0.5482], ["Ga", 0.1672, 0.6672, 0.5104], ["Ga", 0.3332, 0.9997, 0.5104], ["Ga", 0.1675, 0.1669, 0.5093], ["Ga", 0.3335, 0.5015, 0.5099], ["Ga", 0.4984, 0.833, 0.5099], ["Ga", 0.4993, 0.3325, 0.5099], ["Ga", 0.6671, 0.6664, 0.5088], ["Ga", 0.8339, 0.0004, 0.5088], ["Ga", 0.6653, 0.1662, 0.51], ["Ga", 0.8332, 0.4992, 0.5097], ["Ga", 0.0013, 0.8327, 0.5096], ["Ga", 0.9999, 0.3338, 0.5093], ["N", 0.0, 0.5, 0.4965], ["N", 0.1667, 0.8333, 0.4965], ["N", 0.0, 0.0, 0.4965], ["N", 0.1667, 0.3333, 0.4965], ["N", 0.3333, 0.6667, 0.4965], ["N", 0.3333, 0.1667, 0.4965], ["N", 0.5, 0.5, 0.4965], ["N", 0.6667, 0.8333, 0.4965], ["N", 0.5, 0.0, 0.4965], ["N", 0.6667, 0.3333, 0.4965], ["N", 0.8333, 0.6667, 0.4965], ["N", 0.8333, 0.1667, 0.4965], ["Ga", 0.0, 0.5, 0.4573], ["Ga", 0.1667, 0.8333, 0.4573], ["Ga", 0.0, 0.0, 0.4573], ["Ga", 0.1667, 0.3333, 0.4573], ["Ga", 0.3333, 0.6667, 0.4573], ["Ga", 0.3333, 0.1667, 0.4573], ["Ga", 0.5, 0.5, 0.4573], ["Ga", 0.6667, 0.8333, 0.4573], ["Ga", 0.5, 0.0, 0.4573], ["Ga", 0.6667, 0.3333, 0.4573], ["Ga", 0.8333, 0.6667, 0.4573], ["Ga", 0.8333, 0.1667, 0.4573], ["N", 0.1667, 0.6667, 0.4445], ["N", 0.3333, 1.0, 0.4445], ["N", 0.1667, 0.1667, 0.4445], ["N", 0.3333, 0.5, 0.4445], ["N", 0.5, 0.8333, 0.4445], ["N", 0.5, 0.3333, 0.4445], ["N", 0.6667, 0.6667, 0.4445], ["N", 0.8333, 1.0, 0.4445], ["N", 0.6667, 0.1667, 0.4445], ["N", 0.8333, 0.5, 0.4445], ["N", 0.0, 0.8333, 0.4445], ["N", 1.0, 0.3333, 0.4445], ["Ga", 0.1667, 0.6667, 0.4054], ["Ga", 0.3333, 1.0, 0.4054], ["Ga", 0.1667, 0.1667, 0.4054], ["Ga", 0.3333, 0.5, 0.4054], ["Ga", 0.5, 0.8333, 0.4054], ["Ga", 0.5, 0.3333, 0.4054], ["Ga", 0.6667, 0.6667, 0.4054], ["Ga", 0.8333, 1.0, 0.4054], ["Ga", 0.6667, 0.1667, 0.4054], ["Ga", 0.8333, 0.5, 0.4054], ["Ga", 0.0, 0.8333, 0.4054], ["Ga", 1.0, 0.3333, 0.4054], ["N", 0.0, 0.5, 0.3926], ["N", 0.1667, 0.8333, 0.3926], ["N", 0.0, 0.0, 0.3926], ["N", 0.1667, 0.3333, 0.3926], ["N", 0.3333, 0.6667, 0.3926], ["N", 0.3333, 0.1667, 0.3926], ["N", 0.5, 0.5, 0.3926], ["N", 0.6667, 0.8333, 0.3926], ["N", 0.5, 0.0, 0.3926], ["N", 0.6667, 0.3333, 0.3926], ["N", 0.8333, 0.6667, 0.3926], ["N", 0.8333, 0.1667, 0.3926], ["Ga", 0.0, 0.5, 0.3534], ["Ga", 0.1667, 0.8333, 0.3534], ["Ga", 0.0, 0.0, 0.3534], ["Ga", 0.1667, 0.3333, 0.3534], ["Ga", 0.3333, 0.6667, 0.3534], ["Ga", 0.3333, 0.1667, 0.3534], ["Ga", 0.5, 0.5, 0.3534], ["Ga", 0.6667, 0.8333, 0.3534], ["Ga", 0.5, 0.0, 0.3534], ["Ga", 0.6667, 0.3333, 0.3534], ["Ga", 0.8333, 0.6667, 0.3534], ["Ga", 0.8333, 0.1667, 0.3534], ["N", 0.1667, 0.6667, 0.3406], ["N", 0.3333, 1.0, 0.3406], ["N", 0.1667, 0.1667, 0.3406], ["N", 0.3333, 0.5, 0.3406], ["N", 0.5, 0.8333, 0.3406], ["N", 0.5, 0.3333, 0.3406], ["N", 0.6667, 0.6667, 0.3406], ["N", 0.8333, 1.0, 0.3406], ["N", 0.6667, 0.1667, 0.3406], ["N", 0.8333, 0.5, 0.3406], ["N", 0.0, 0.8333, 0.3406], ["N", 1.0, 0.3333, 0.3406], ["H", 0.3333, 1.0, 0.3202], ["H", 0.1667, 0.1667, 0.3202], ["H", 0.3333, 0.5, 0.3202], ["H", 0.5, 0.8333, 0.3202], ["H", 0.6667, 0.6667, 0.3202], ["H", 0.6667, 0.1667, 0.3202], ["H", 0.8333, 0.5, 0.3202], ["H", 0.0, 0.8333, 0.3202], ["H", 1.0, 0.3333, 0.3202], ["Ga", 0.0012, 0.4945, 0.9998], ["Ga", 0.1641, 0.8263, 0.001], ["Ga", 0.0076, 0.9995, 0.9995], ["Ga", 0.1607, 0.3262, 0.9988], ["Ga", 0.3358, 0.661, 0.0028], ["Ga", 0.3383, 0.1692, 0.002], ["Ga", 0.5006, 0.4953, 0.0001], ["Ga", 0.6741, 0.8377, 0.996], ["Ga", 0.497, 0.9957, 1.0], ["Ga", 0.6698, 0.3318, 0.0004], ["Ga", 0.8364, 0.6668, 0.9968], ["Ga", 0.8339, 0.1668, 0.0013], ["N", 0.1678, 0.6621, 0.0134], ["N", 0.3314, 0.9959, 0.0129], ["N", 0.1706, 0.1682, 0.0132], ["N", 0.3319, 0.4915, 0.0124], ["N", 0.5053, 0.8323, 0.0122], ["N", 0.5059, 0.3353, 0.0141], ["N", 0.6673, 0.6673, 0.0105], ["N", 0.8377, 0.9994, 0.0119], ["N", 0.6625, 0.1616, 0.0128], ["N", 0.8356, 0.5005, 0.0122], ["N", 0.9997, 0.8287, 0.0128], ["N", 0.0007, 0.3301, 0.014], ["Ga", 0.1661, 0.6658, 0.0522], ["Ga", 0.3331, 0.9992, 0.052], ["Ga", 0.1667, 0.1671, 0.0519], ["Ga", 0.3328, 0.4975, 0.0518], ["Ga", 0.5022, 0.8339, 0.0515], ["Ga", 0.5013, 0.3342, 0.0525], ["Ga", 0.6675, 0.6676, 0.0505], ["Ga", 0.8337, 0.9992, 0.0512], ["Ga", 0.666, 0.1662, 0.052], ["Ga", 0.8339, 0.501, 0.0512], ["Ga", 0.9993, 0.8323, 0.0516], ["Ga", 0.0006, 0.3333, 0.0522], ["N", 0.0, 0.5, 0.0648], ["N", 0.1667, 0.8333, 0.0648], ["N", 0.0, 0.0, 0.0648], ["N", 0.1667, 0.3333, 0.0648], ["N", 0.3333, 0.6667, 0.0648], ["N", 0.3333, 0.1667, 0.0648], ["N", 0.5, 0.5, 0.0648], ["N", 0.6667, 0.8333, 0.0648], ["N", 0.5, 0.0, 0.0648], ["N", 0.6667, 0.3333, 0.0648], ["N", 0.8333, 0.6667, 0.0648], ["N", 0.8333, 0.1667, 0.0648], ["Ga", 0.0, 0.5, 0.1039], ["Ga", 0.1667, 0.8333, 0.1039], ["Ga", 0.0, 0.0, 0.1039], ["Ga", 0.1667, 0.3333, 0.1039], ["Ga", 0.3333, 0.6667, 0.1039], ["Ga", 0.3333, 0.1667, 0.1039], ["Ga", 0.5, 0.5, 0.1039], ["Ga", 0.6667, 0.8333, 0.1039], ["Ga", 0.5, 0.0, 0.1039], ["Ga", 0.6667, 0.3333, 0.1039], ["Ga", 0.8333, 0.6667, 0.1039], ["Ga", 0.8333, 0.1667, 0.1039], ["N", 0.1667, 0.6667, 0.1167], ["N", 0.3333, 1.0, 0.1167], ["N", 0.1667, 0.1667, 0.1167], ["N", 0.3333, 0.5, 0.1167], ["N", 0.5, 0.8333, 0.1167], ["N", 0.5, 0.3333, 0.1167], ["N", 0.6667, 0.6667, 0.1167], ["N", 0.8333, 1.0, 0.1167], ["N", 0.6667, 0.1667, 0.1167], ["N", 0.8333, 0.5, 0.1167], ["N", 0.0, 0.8333, 0.1167], ["N", 1.0, 0.3333, 0.1167], ["Ga", 0.1667, 0.6667, 0.1559], ["Ga", 0.3333, 1.0, 0.1559], ["Ga", 0.1667, 0.1667, 0.1559], ["Ga", 0.3333, 0.5, 0.1559], ["Ga", 0.5, 0.8333, 0.1559], ["Ga", 0.5, 0.3333, 0.1559], ["Ga", 0.6667, 0.6667, 0.1559], ["Ga", 0.8333, 1.0, 0.1559], ["Ga", 0.6667, 0.1667, 0.1559], ["Ga", 0.8333, 0.5, 0.1559], ["Ga", 0.0, 0.8333, 0.1559], ["Ga", 1.0, 0.3333, 0.1559], ["N", 0.0, 0.5, 0.1687], ["N", 0.1667, 0.8333, 0.1687], ["N", 0.0, 0.0, 0.1687], ["N", 0.1667, 0.3333, 0.1687], ["N", 0.3333, 0.6667, 0.1687], ["N", 0.3333, 0.1667, 0.1687], ["N", 0.5, 0.5, 0.1687], ["N", 0.6667, 0.8333, 0.1687], ["N", 0.5, 0.0, 0.1687], ["N", 0.6667, 0.3333, 0.1687], ["N", 0.8333, 0.6667, 0.1687], ["N", 0.8333, 0.1667, 0.1687], ["Ga", 0.0, 0.5, 0.2078], ["Ga", 0.1667, 0.8333, 0.2078], ["Ga", 0.0, 0.0, 0.2078], ["Ga", 0.1667, 0.3333, 0.2078], ["Ga", 0.3333, 0.6667, 0.2078], ["Ga", 0.3333, 0.1667, 0.2078], ["Ga", 0.5, 0.5, 0.2078], ["Ga", 0.6667, 0.8333, 0.2078], ["Ga", 0.5, 0.0, 0.2078], ["Ga", 0.6667, 0.3333, 0.2078], ["Ga", 0.8333, 0.6667, 0.2078], ["Ga", 0.8333, 0.1667, 0.2078], ["N", 0.1667, 0.6667, 0.2206], ["N", 0.3333, 1.0, 0.2206], ["N", 0.1667, 0.1667, 0.2206], ["N", 0.3333, 0.5, 0.2206], ["N", 0.5, 0.8333, 0.2206], ["N", 0.5, 0.3333, 0.2206], ["N", 0.6667, 0.6667, 0.2206], ["N", 0.8333, 1.0, 0.2206], ["N", 0.6667, 0.1667, 0.2206], ["N", 0.8333, 0.5, 0.2206], ["N", 0.0, 0.8333, 0.2206], ["N", 1.0, 0.3333, 0.2206], ["H", 0.3333, 1.0, 0.241], ["H", 0.1667, 0.1667, 0.241], ["H", 0.3333, 0.5, 0.241], ["H", 0.5, 0.8333, 0.241], ["H", 0.6667, 0.6667, 0.241], ["H", 0.6667, 0.1667, 0.241], ["H", 0.8333, 0.5, 0.241], ["H", 0.0, 0.8333, 0.241], ["H", 1.0, 0.3333, 0.241], ["Ti", 0.3875, 0.011, 0.8324], ["Ti", 0.3269, 0.7939, 0.9502], ["O", 0.8237, 0.6713, 0.5981], ["O", 0.6629, 0.2507, 0.7769], ["Ca", 0.303, 0.7179, 0.7355], ["Ca", 0.4665, 0.659, 0.6703], ["O", 0.3919, 0.2514, 0.6578], ["O", 0.4737, 0.7366, 0.712], ["O", 0.3669, 0.1032, 0.8045], ["O", 0.4922, 0.4809, 0.6971], ["O", 0.4439, 0.358, 0.7605], ["Ca", 0.0072, 0.3004, 0.8769], ["O", 0.6775, 0.1525, 0.6513], ["Ca", 0.0458, 0.6289, 0.6803], ["Ca", 0.7345, 0.297, 0.7341], ["O", 0.2926, 0.4373, 0.6585], ["O", 0.8416, 0.1565, 0.5981], ["O", 0.0512, 0.0051, 0.9647], ["Ti", 0.4678, 0.7521, 0.8953], ["O", 0.0705, 0.5825, 0.7259], ["Ca", 0.6301, 0.9749, 0.8524], ["O", 0.3101, 0.2042, 0.864], ["O", 0.4841, 0.6125, 0.9089], ["O", 0.8255, 0.1871, 0.9651], ["O", 0.5186, 0.5311, 0.5977], ["Ca", 0.8342, 0.8202, 0.6798], ["O", 0.9705, 0.4074, 0.9136], ["Ca", 0.9146, 0.9673, 0.9326], ["Ca", 0.8139, 0.3269, 0.6218], ["Ca", 0.9754, 0.0927, 0.7271], ["Ca", 0.3558, 0.4594, 0.8584], ["O", 0.995, 0.4905, 0.5985], ["Ti", 0.5111, 0.7953, 0.7935], ["O", 0.9977, 0.4701, 0.964], ["O", 0.0043, 0.0043, 0.5974], ["O", 0.133, 0.3184, 0.9613], ["O", 0.6772, 0.8783, 0.815], ["Ca", 0.536, 0.3297, 0.7997], ["Ca", 0.8823, 0.2145, 0.6747], ["Ca", 0.1914, 0.4016, 0.7945], ["O", 0.001, 0.1457, 0.6444], ["O", 0.2188, 0.3449, 0.8973], ["O", 0.1396, 0.1974, 0.7683], ["Ca", 0.151, 0.983, 0.6305], ["Ti", 0.8876, 0.9857, 0.8278], ["Ca", 0.4624, 0.0622, 0.7627], ["O", 0.8528, 0.1294, 0.8375], ["O", 0.6972, 0.8596, 0.9588], ["O", 0.2201, 0.2322, 0.7113], ["O", 0.9975, 0.3886, 0.7753], ["Ti", 0.0003, 0.1551, 0.6097], ["O", 0.4502, 0.8996, 0.8181], ["O", 0.1558, 0.3212, 0.5983], ["O", 0.9099, 0.151, 0.9186], ["Ca", 0.6628, 0.9744, 0.6251], ["Ti", 0.7961, 0.8552, 0.7684], ["O", 0.1972, 0.6886, 0.6472], ["O", 0.1626, 0.4425, 0.8417], ["Ca", 0.6738, 0.0327, 0.9369], ["O", 0.4729, 0.9613, 0.962], ["O", 0.1828, 0.8102, 0.9633], ["O", 0.6823, 0.8309, 0.5958], ["O", 0.4776, 0.8436, 0.6497], ["Ti", 0.248, 0.1973, 0.8966], ["Ca", 0.1372, 0.0122, 0.7903], ["O", 0.2628, 0.0533, 0.7506], ["Ca", 0.4958, 0.024, 0.6767], ["Ti", 0.0627, 0.4295, 0.7411], ["Ca", 0.483, 0.5625, 0.7375], ["Ca", 0.2244, 0.0129, 0.9434], ["O", 0.8635, 0.8443, 0.7372], ["O", 0.5588, 0.4587, 0.8387], ["O", 0.6694, 0.7112, 0.6469], ["O", 0.5711, 0.0958, 0.7212], ["O", 0.3148, 0.1616, 0.5998], ["O", 0.6656, 0.3348, 0.963], ["Ca", 0.0836, 0.9413, 0.8618], ["Ca", 0.1547, 0.4916, 0.6282], ["O", 0.2494, 0.4947, 0.7475], ["Ti", 0.9749, 0.3042, 0.9429], ["O", 0.8977, 0.8576, 0.7982], ["O", 0.6244, 0.9165, 0.8972], ["O", 0.4904, 0.4714, 0.9617], ["O", 0.9552, 0.4345, 0.657], ["Ca", 0.6818, 0.6817, 0.8274], ["O", 0.3251, 0.6759, 0.6016], ["O", 0.3412, 0.6547, 0.9653], ["O", 0.8478, 0.8604, 0.8544], ["O", 0.1065, 0.0184, 0.9045], ["O", 0.8377, 0.6715, 0.9602], ["O", 0.4421, 0.7109, 0.8603], ["O", 0.9318, 0.2801, 0.7216], ["O", 0.4926, 0.9805, 0.6003], ["Ca", 0.5498, 0.3149, 0.875], ["O", 0.1726, 0.8324, 0.6012], ["O", 0.6512, 0.3336, 0.5988], ["O", 0.3789, 0.1881, 0.9664], ["O", 0.3759, 0.6274, 0.8035], ["O", 0.8167, 0.0021, 0.6949], ["O", 0.0738, 0.0738, 0.8286], ["Ca", 0.4902, 0.1621, 0.623], ["Ti", 0.5223, 0.3339, 0.9451], ["Ca", 0.3553, 0.3543, 0.6204], ["Ca", 0.3069, 0.4772, 0.9368], ["Ca", 0.2576, 0.677, 0.8359], ["Ti", 0.2799, 0.2219, 0.7459], ["O", 0.8039, 0.0236, 0.764], ["Ca", 0.8161, 0.1949, 0.7929], ["Ti", 0.6752, 0.6814, 0.6116], ["O", 0.3284, 0.7695, 0.9144], ["O", 0.6132, 0.712, 0.773], ["Ti", 0.3431, 0.3398, 0.6816], ["O", 0.99, 0.7824, 0.6607], ["O", 0.5332, 0.1208, 0.8544], ["O", 0.3329, 0.9718, 0.6455], ["Ca", 0.6459, 0.9412, 0.7256], ["Ca", 0.8622, 0.5097, 0.9375], ["O", 0.6422, 0.4465, 0.9172], ["Ca", 0.9901, 0.6608, 0.6225], ["Ca", 0.6559, 0.6549, 0.9386], ["O", 0.4666, 0.8615, 0.7642], ["O", 0.3973, 0.2157, 0.9158], ["Ti", 0.3347, 0.824, 0.6263], ["O", 0.2211, 0.8691, 0.8451]]}, "structure_after_r2scan": {"lattice_angstrom": [[9.567, 5.524, 0.0], [-9.567, 5.524, 0.0], [0.0, 0.0, 49.992]], "sites_fractional": [["Ga", 0.9995, 0.5022, 0.562], ["Ga", 0.1704, 0.8361, 0.5634], ["Ga", 1.0, 0.9982, 0.5597], ["Ga", 0.1638, 0.3336, 0.5608], ["Ga", 0.3314, 0.6704, 0.5644], ["Ga", 0.3308, 0.1671, 0.5632], ["Ga", 0.501, 0.5035, 0.5604], ["Ga", 0.666, 0.8359, 0.5582], ["Ga", 0.497, 0.9994, 0.5631], ["Ga", 0.6632, 0.3363, 0.5628], ["Ga", 0.8325, 0.6668, 0.56], ["Ga", 0.8307, 0.1675, 0.5592], ["N", 0.1667, 0.6689, 0.5491], ["N", 0.3332, 0.0027, 0.5492], ["N", 0.1657, 0.1682, 0.5484], ["N", 0.331, 0.5022, 0.5499], ["N", 0.4969, 0.8335, 0.5487], ["N", 0.4963, 0.3346, 0.5488], ["N", 0.6667, 0.6681, 0.5473], ["N", 0.8348, 0.0024, 0.5474], ["N", 0.6635, 0.1672, 0.5491], ["N", 0.8316, 0.5001, 0.5484], ["N", 0.0019, 0.8332, 0.5488], ["N", 0.999, 0.3347, 0.5483], ["Ga", 0.167, 0.6674, 0.5102], ["Ga", 0.3333, 0.0004, 0.5102], ["Ga", 0.1676, 0.1674, 0.5095], ["Ga", 0.333, 0.5011, 0.51], ["Ga", 0.4981, 0.8333, 0.5097], ["Ga", 0.4994, 0.3329, 0.5098], ["Ga", 0.6668, 0.6663, 0.5086], ["Ga", 0.834, 0.0006, 0.5086], ["Ga", 0.6652, 0.1665, 0.5098], ["Ga", 0.833, 0.4994, 0.5096], ["Ga", 0.0012, 0.8331, 0.5095], ["Ga", 0.0003, 0.3342, 0.5093], ["N", 0.0, 0.5, 0.4965], ["N", 0.1667, 0.8333, 0.4965], ["N", 0.0, 0.0, 0.4965], ["N", 0.1667, 0.3333, 0.4965], ["N", 0.3333, 0.6667, 0.4965], ["N", 0.3333, 0.1667, 0.4965], ["N", 0.5, 0.5, 0.4965], ["N", 0.6667, 0.8333, 0.4965], ["N", 0.5, 0.0, 0.4965], ["N", 0.6667, 0.3333, 0.4965], ["N", 0.8333, 0.6667, 0.4965], ["N", 0.8333, 0.1667, 0.4965], ["Ga", 0.0, 0.5, 0.4573], ["Ga", 0.1667, 0.8333, 0.4573], ["Ga", 0.0, 0.0, 0.4573], ["Ga", 0.1667, 0.3333, 0.4573], ["Ga", 0.3333, 0.6667, 0.4573], ["Ga", 0.3333, 0.1667, 0.4573], ["Ga", 0.5, 0.5, 0.4573], ["Ga", 0.6667, 0.8333, 0.4573], ["Ga", 0.5, 0.0, 0.4573], ["Ga", 0.6667, 0.3333, 0.4573], ["Ga", 0.8333, 0.6667, 0.4573], ["Ga", 0.8333, 0.1667, 0.4573], ["N", 0.1667, 0.6667, 0.4445], ["N", 0.3333, 1.0, 0.4445], ["N", 0.1667, 0.1667, 0.4445], ["N", 0.3333, 0.5, 0.4445], ["N", 0.5, 0.8333, 0.4445], ["N", 0.5, 0.3333, 0.4445], ["N", 0.6667, 0.6667, 0.4445], ["N", 0.8333, 1.0, 0.4445], ["N", 0.6667, 0.1667, 0.4445], ["N", 0.8333, 0.5, 0.4445], ["N", 0.0, 0.8333, 0.4445], ["N", 1.0, 0.3333, 0.4445], ["Ga", 0.1667, 0.6667, 0.4054], ["Ga", 0.3333, 1.0, 0.4054], ["Ga", 0.1667, 0.1667, 0.4054], ["Ga", 0.3333, 0.5, 0.4054], ["Ga", 0.5, 0.8333, 0.4054], ["Ga", 0.5, 0.3333, 0.4054], ["Ga", 0.6667, 0.6667, 0.4054], ["Ga", 0.8333, 1.0, 0.4054], ["Ga", 0.6667, 0.1667, 0.4054], ["Ga", 0.8333, 0.5, 0.4054], ["Ga", 0.0, 0.8333, 0.4054], ["Ga", 1.0, 0.3333, 0.4054], ["N", 0.0, 0.5, 0.3926], ["N", 0.1667, 0.8333, 0.3926], ["N", 0.0, 0.0, 0.3926], ["N", 0.1667, 0.3333, 0.3926], ["N", 0.3333, 0.6667, 0.3926], ["N", 0.3333, 0.1667, 0.3926], ["N", 0.5, 0.5, 0.3926], ["N", 0.6667, 0.8333, 0.3926], ["N", 0.5, 0.0, 0.3926], ["N", 0.6667, 0.3333, 0.3926], ["N", 0.8333, 0.6667, 0.3926], ["N", 0.8333, 0.1667, 0.3926], ["Ga", 0.0, 0.5, 0.3534], ["Ga", 0.1667, 0.8333, 0.3534], ["Ga", 0.0, 0.0, 0.3534], ["Ga", 0.1667, 0.3333, 0.3534], ["Ga", 0.3333, 0.6667, 0.3534], ["Ga", 0.3333, 0.1667, 0.3534], ["Ga", 0.5, 0.5, 0.3534], ["Ga", 0.6667, 0.8333, 0.3534], ["Ga", 0.5, 0.0, 0.3534], ["Ga", 0.6667, 0.3333, 0.3534], ["Ga", 0.8333, 0.6667, 0.3534], ["Ga", 0.8333, 0.1667, 0.3534], ["N", 0.1667, 0.6667, 0.3406], ["N", 0.3333, 1.0, 0.3406], ["N", 0.1667, 0.1667, 0.3406], ["N", 0.3333, 0.5, 0.3406], ["N", 0.5, 0.8333, 0.3406], ["N", 0.5, 0.3333, 0.3406], ["N", 0.6667, 0.6667, 0.3406], ["N", 0.8333, 1.0, 0.3406], ["N", 0.6667, 0.1667, 0.3406], ["N", 0.8333, 0.5, 0.3406], ["N", 0.0, 0.8333, 0.3406], ["N", 1.0, 0.3333, 0.3406], ["H", 0.3333, 1.0, 0.3202], ["H", 0.1667, 0.1667, 0.3202], ["H", 0.3333, 0.5, 0.3202], ["H", 0.5, 0.8333, 0.3202], ["H", 0.6667, 0.6667, 0.3202], ["H", 0.6667, 0.1667, 0.3202], ["H", 0.8333, 0.5, 0.3202], ["H", 0.0, 0.8333, 0.3202], ["H", 1.0, 0.3333, 0.3202], ["Ga", 0.001, 0.4955, 0.9996], ["Ga", 0.1639, 0.8277, 0.001], ["Ga", 0.0081, 0.0012, 0.9995], ["Ga", 0.1607, 0.3277, 0.9984], ["Ga", 0.3354, 0.6625, 0.0027], ["Ga", 0.3385, 0.1694, 0.0019], ["Ga", 0.4996, 0.4962, 0.0007], ["Ga", 0.674, 0.8397, 0.9964], ["Ga", 0.4965, 0.9962, 0.9998], ["Ga", 0.6694, 0.3329, 0.0004], ["Ga", 0.8368, 0.6683, 0.9971], ["Ga", 0.8343, 0.1682, 0.0012], ["N", 0.1676, 0.6632, 0.0133], ["N", 0.3317, 0.9965, 0.0129], ["N", 0.1715, 0.1702, 0.013], ["N", 0.3311, 0.493, 0.0124], ["N", 0.5049, 0.8335, 0.0122], ["N", 0.5057, 0.3359, 0.014], ["N", 0.6672, 0.6685, 0.0106], ["N", 0.8383, 0.0011, 0.0119], ["N", 0.6626, 0.1625, 0.0125], ["N", 0.8357, 0.5012, 0.0121], ["N", 0.0001, 0.8304, 0.0128], ["N", 0.0011, 0.3313, 0.0138], ["Ga", 0.1659, 0.6659, 0.0522], ["Ga", 0.3331, 0.9993, 0.0521], ["Ga", 0.1668, 0.1676, 0.0518], ["Ga", 0.3324, 0.4977, 0.0519], ["Ga", 0.5022, 0.8342, 0.0516], ["Ga", 0.5012, 0.3341, 0.0525], ["Ga", 0.6676, 0.6678, 0.0507], ["Ga", 0.8339, 0.9996, 0.0513], ["Ga", 0.6659, 0.1662, 0.0519], ["Ga", 0.8339, 0.501, 0.0513], ["Ga", 0.9994, 0.8326, 0.0517], ["Ga", 0.0007, 0.3334, 0.0522], ["N", 0.0, 0.5, 0.0648], ["N", 0.1667, 0.8333, 0.0648], ["N", 0.0, 0.0, 0.0648], ["N", 0.1667, 0.3333, 0.0648], ["N", 0.3333, 0.6667, 0.0648], ["N", 0.3333, 0.1667, 0.0648], ["N", 0.5, 0.5, 0.0648], ["N", 0.6667, 0.8333, 0.0648], ["N", 0.5, 0.0, 0.0648], ["N", 0.6667, 0.3333, 0.0648], ["N", 0.8333, 0.6667, 0.0648], ["N", 0.8333, 0.1667, 0.0648], ["Ga", 0.0, 0.5, 0.1039], ["Ga", 0.1667, 0.8333, 0.1039], ["Ga", 0.0, 0.0, 0.1039], ["Ga", 0.1667, 0.3333, 0.1039], ["Ga", 0.3333, 0.6667, 0.1039], ["Ga", 0.3333, 0.1667, 0.1039], ["Ga", 0.5, 0.5, 0.1039], ["Ga", 0.6667, 0.8333, 0.1039], ["Ga", 0.5, 0.0, 0.1039], ["Ga", 0.6667, 0.3333, 0.1039], ["Ga", 0.8333, 0.6667, 0.1039], ["Ga", 0.8333, 0.1667, 0.1039], ["N", 0.1667, 0.6667, 0.1167], ["N", 0.3333, 1.0, 0.1167], ["N", 0.1667, 0.1667, 0.1167], ["N", 0.3333, 0.5, 0.1167], ["N", 0.5, 0.8333, 0.1167], ["N", 0.5, 0.3333, 0.1167], ["N", 0.6667, 0.6667, 0.1167], ["N", 0.8333, 1.0, 0.1167], ["N", 0.6667, 0.1667, 0.1167], ["N", 0.8333, 0.5, 0.1167], ["N", 0.0, 0.8333, 0.1167], ["N", 1.0, 0.3333, 0.1167], ["Ga", 0.1667, 0.6667, 0.1559], ["Ga", 0.3333, 1.0, 0.1559], ["Ga", 0.1667, 0.1667, 0.1559], ["Ga", 0.3333, 0.5, 0.1559], ["Ga", 0.5, 0.8333, 0.1559], ["Ga", 0.5, 0.3333, 0.1559], ["Ga", 0.6667, 0.6667, 0.1559], ["Ga", 0.8333, 1.0, 0.1559], ["Ga", 0.6667, 0.1667, 0.1559], ["Ga", 0.8333, 0.5, 0.1559], ["Ga", 0.0, 0.8333, 0.1559], ["Ga", 1.0, 0.3333, 0.1559], ["N", 0.0, 0.5, 0.1687], ["N", 0.1667, 0.8333, 0.1687], ["N", 0.0, 0.0, 0.1687], ["N", 0.1667, 0.3333, 0.1687], ["N", 0.3333, 0.6667, 0.1687], ["N", 0.3333, 0.1667, 0.1687], ["N", 0.5, 0.5, 0.1687], ["N", 0.6667, 0.8333, 0.1687], ["N", 0.5, 0.0, 0.1687], ["N", 0.6667, 0.3333, 0.1687], ["N", 0.8333, 0.6667, 0.1687], ["N", 0.8333, 0.1667, 0.1687], ["Ga", 0.0, 0.5, 0.2078], ["Ga", 0.1667, 0.8333, 0.2078], ["Ga", 0.0, 0.0, 0.2078], ["Ga", 0.1667, 0.3333, 0.2078], ["Ga", 0.3333, 0.6667, 0.2078], ["Ga", 0.3333, 0.1667, 0.2078], ["Ga", 0.5, 0.5, 0.2078], ["Ga", 0.6667, 0.8333, 0.2078], ["Ga", 0.5, 0.0, 0.2078], ["Ga", 0.6667, 0.3333, 0.2078], ["Ga", 0.8333, 0.6667, 0.2078], ["Ga", 0.8333, 0.1667, 0.2078], ["N", 0.1667, 0.6667, 0.2206], ["N", 0.3333, 1.0, 0.2206], ["N", 0.1667, 0.1667, 0.2206], ["N", 0.3333, 0.5, 0.2206], ["N", 0.5, 0.8333, 0.2206], ["N", 0.5, 0.3333, 0.2206], ["N", 0.6667, 0.6667, 0.2206], ["N", 0.8333, 1.0, 0.2206], ["N", 0.6667, 0.1667, 0.2206], ["N", 0.8333, 0.5, 0.2206], ["N", 0.0, 0.8333, 0.2206], ["N", 1.0, 0.3333, 0.2206], ["H", 0.3333, 1.0, 0.241], ["H", 0.1667, 0.1667, 0.241], ["H", 0.3333, 0.5, 0.241], ["H", 0.5, 0.8333, 0.241], ["H", 0.6667, 0.6667, 0.241], ["H", 0.6667, 0.1667, 0.241], ["H", 0.8333, 0.5, 0.241], ["H", 0.0, 0.8333, 0.241], ["H", 1.0, 0.3333, 0.241], ["Ti", 0.3734, 0.0247, 0.8318], ["Ti", 0.323, 0.7948, 0.95], ["O", 0.8208, 0.676, 0.5973], ["O", 0.6492, 0.2728, 0.7772], ["Ca", 0.2894, 0.7506, 0.7323], ["Ca", 0.4705, 0.667, 0.67], ["O", 0.3697, 0.2522, 0.6577], ["O", 0.4587, 0.7625, 0.7091], ["O", 0.3513, 0.1199, 0.8048], ["O", 0.4776, 0.4889, 0.6973], ["O", 0.4349, 0.391, 0.7608], ["Ca", 0.9881, 0.3048, 0.8769], ["O", 0.6727, 0.1538, 0.6516], ["Ca", 0.0328, 0.6429, 0.6786], ["Ca", 0.7135, 0.3074, 0.7337], ["O", 0.2847, 0.4458, 0.6578], ["O", 0.8394, 0.1588, 0.5974], ["O", 0.0517, 0.0097, 0.9646], ["Ti", 0.4617, 0.7591, 0.8951], ["O", 0.0564, 0.6143, 0.7247], ["Ca", 0.6159, 0.9961, 0.8521], ["O", 0.2888, 0.2069, 0.8653], ["O", 0.4929, 0.6325, 0.9103], ["O", 0.8272, 0.1872, 0.9649], ["O", 0.5172, 0.5347, 0.5978], ["Ca", 0.864, 0.8937, 0.6694], ["O", 0.9555, 0.4058, 0.9134], ["Ca", 0.9111, 0.9702, 0.9333], ["Ca", 0.8143, 0.3306, 0.6216], ["Ca", 0.9681, 0.1231, 0.7314], ["Ca", 0.3223, 0.4432, 0.856], ["O", 0.9923, 0.496, 0.5982], ["Ti", 0.5026, 0.8111, 0.7922], ["O", 0.9969, 0.4724, 0.9637], ["O", 0.0032, 0.0081, 0.5974], ["O", 0.1352, 0.3235, 0.9608], ["O", 0.6627, 0.8847, 0.8153], ["Ca", 0.5224, 0.3522, 0.7996], ["Ca", 0.8704, 0.2238, 0.6766], ["Ca", 0.1829, 0.4284, 0.7922], ["O", 0.9577, 0.1142, 0.6456], ["O", 0.2062, 0.3572, 0.8971], ["O", 0.1365, 0.227, 0.7687], ["Ca", 0.1631, 0.9936, 0.6303], ["Ti", 0.8753, 0.0044, 0.8305], ["Ca", 0.4513, 0.0778, 0.7641], ["O", 0.8337, 0.1484, 0.8382], ["O", 0.696, 0.8632, 0.959], ["O", 0.2067, 0.2509, 0.7116], ["O", 0.9895, 0.4254, 0.7757], ["Ti", 0.9896, 0.15, 0.6108], ["O", 0.4406, 0.9162, 0.8178], ["O", 0.1449, 0.3177, 0.5998], ["O", 0.9101, 0.1552, 0.918], ["Ca", 0.6585, 0.98, 0.6238], ["Ti", 0.7964, 0.8913, 0.7738], ["O", 0.189, 0.6976, 0.6461], ["O", 0.1457, 0.4561, 0.8397], ["Ca", 0.6722, 0.0361, 0.937], ["O", 0.4715, 0.9606, 0.9616], ["O", 0.1814, 0.8137, 0.9633], ["O", 0.6807, 0.8365, 0.5951], ["O", 0.4754, 0.8403, 0.6475], ["Ti", 0.2287, 0.204, 0.8978], ["Ca", 0.1147, 0.028, 0.7882], ["O", 0.2636, 0.0844, 0.7509], ["Ca", 0.4941, 0.0062, 0.6775], ["Ti", 0.0472, 0.4635, 0.7409], ["Ca", 0.4636, 0.5847, 0.7361], ["Ca", 0.221, 0.0155, 0.9428], ["O", 0.9229, 0.9145, 0.7504], ["O", 0.536, 0.4667, 0.8409], ["O", 0.6746, 0.7281, 0.6461], ["O", 0.5589, 0.1011, 0.7222], ["O", 0.3196, 0.171, 0.5997], ["O", 0.6645, 0.3377, 0.963], ["Ca", 0.075, 0.9562, 0.8611], ["Ca", 0.1509, 0.501, 0.6282], ["O", 0.2333, 0.5243, 0.7456], ["Ti", 0.9737, 0.3078, 0.9426], ["O", 0.8864, 0.8773, 0.8039], ["O", 0.6066, 0.9316, 0.8962], ["O", 0.4865, 0.4723, 0.9622], ["O", 0.9502, 0.4405, 0.657], ["Ca", 0.6387, 0.6996, 0.8403], ["O", 0.3212, 0.6783, 0.6009], ["O", 0.3384, 0.6566, 0.9651], ["O", 0.8371, 0.8886, 0.8587], ["O", 0.0968, 0.0205, 0.9048], ["O", 0.8378, 0.6741, 0.9605], ["O", 0.4402, 0.7105, 0.8599], ["O", 0.9192, 0.3085, 0.7223], ["O", 0.4899, 0.9874, 0.5998], ["Ca", 0.531, 0.323, 0.8759], ["O", 0.1764, 0.8413, 0.6003], ["O", 0.6521, 0.3353, 0.5987], ["O", 0.3797, 0.1848, 0.9662], ["O", 0.3753, 0.642, 0.8031], ["O", 0.8096, 0.0151, 0.6995], ["O", 0.0613, 0.098, 0.8299], ["Ca", 0.4926, 0.1706, 0.6244], ["Ti", 0.5185, 0.3366, 0.9457], ["Ca", 0.3502, 0.3608, 0.6203], ["Ca", 0.3093, 0.4836, 0.9366], ["Ca", 0.2534, 0.6911, 0.8359], ["Ti", 0.2752, 0.2487, 0.746], ["O", 0.799, 0.0579, 0.7683], ["Ca", 0.8122, 0.2341, 0.7948], ["Ti", 0.674, 0.688, 0.6112], ["O", 0.3168, 0.7653, 0.914], ["O", 0.6092, 0.7614, 0.7655], ["Ti", 0.3287, 0.3473, 0.6816], ["O", 0.996, 0.806, 0.6574], ["O", 0.5172, 0.1354, 0.8544], ["O", 0.3402, 0.9778, 0.6459], ["Ca", 0.6336, 0.9472, 0.7295], ["Ca", 0.8559, 0.5085, 0.9379], ["O", 0.6359, 0.4478, 0.9176], ["Ca", 0.9904, 0.6722, 0.6209], ["Ca", 0.6543, 0.6576, 0.9403], ["O", 0.4388, 0.8711, 0.7645], ["O", 0.3816, 0.2319, 0.9165], ["Ti", 0.3326, 0.8282, 0.6253], ["O", 0.21, 0.8795, 0.8446]]}, "definitions": "The barrier for holes is the channel's valence edge less the insulator's, and that for electrons is the insulator's conduction edge less the channel's. By our own rule, the glass's valence edge passes over one filled level for every 20 anions, which in oxides usually puts it 0.2 to 0.7 eV under the highest, and with nitrogen can put it further. Its conduction edge passes over up to as many empty levels that are spread over fewer than ten atoms.", "run_times": ["r²SCAN and HSE06 on the channel's crystal (4 atoms): 11 s on 16 vCPUs (Intel Xeon).", "melt, quench and vibrations of the glass with PET-MAD, 6 runs (108 atoms): 2,183 to 3,921 s each on 4 vCPUs (AMD EPYC).", "r²SCAN relaxation of the glass in the DFT code, 6 runs (108 atoms): 169 to 1,045 s each on 16 vCPUs (Intel Xeon).", "levels of the glass in the DFT code, once with HSE06 and twice with dielectric-dependent PBE0, 6 runs (108 atoms): 362 to 1,057 s each on 16 vCPUs (AMD EPYC, Intel Xeon).", "melt and quench of the insulator on the channel with PET-MAD, 10 runs (292 atoms): 679 to 2,057 s each on 16 vCPUs (AMD EPYC, Intel Xeon).", "r²SCAN relaxation of the stack in the DFT code, 10 runs (382 atoms): 493 to 1,158 s each on 16 vCPUs (AMD EPYC, Intel Xeon)."]}